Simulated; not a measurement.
{"formula": "Ba2HgF8", "space_group": "Immm", "property": "Bader charges", "method": {"name": "r²SCAN, with Bader's analysis of the density", "program": "our DFT code", "known_error": "In our tests on over 100 crystals, our DFT code's and VASP's mean charges of an element differed by 0.01 e in the median, and by about 0.3 e at most, in perchlorates, where our DFT code's match a calculation with all the electrons."}, "notes": ["Sites are numbered by element in the order of the structure's list, and are given only where an element's atoms differ by 0.05 e or more.", "A Bader charge is not an oxidation state: in a salt it's usually smaller, and in an alloy it also counts how the atoms share the space.", "Our own script averages the atoms' charges, and gives any maximum of the density on a bond between two like atoms of a non-metal or metalloid to those atoms.", "Electrons between the atoms, as in an electride, count as an atom's unless the density has a maximum there.", "The values leave out spin–orbit coupling.", "The remaining notes are on the crystal's structure and ground state.", "Without a U, r²SCAN can turn an insulating oxide or halide with moments into a metal.", "r²SCAN can give a metal moments that are too large, or that the real one lacks, and can choose the wrong order."], "caution": "The crystal's structure or ground state is in some doubt; see the notes after the results.", "structure": {"cell": {"a": 4.66, "b": 5.389, "c": 13.343}, "sites": [["Ba", "4i", 0, 0, 0.3318], ["Hg", "2a", 0, 0, 0], ["F", "4h", 0, 0.257, 0.5], ["F", "4j", 0.5, 0, 0.2259], ["F", "8l", 0, 0.2424, 0.1132]], "relaxed_in": "r²SCAN", "starting_structure": "a calculated one from the Alexandria database"}, "values": {"mean_charges_e": {"Ba": 1.74, "Hg": 1.79, "F": -0.66}, "charges_of_unlike_sites_e": {"F1": -0.71, "F2": -0.77, "F3": -0.58}, "mean_basin_volumes_Å3": {"Ba": 22.3, "Hg": 14.6, "F": 13.5}}, "ground_state": {"method": "r²SCAN", "program": "our DFT code", "energy_above_hull_meV_per_atom": 7, "magnetic_order": "ferrimagnetic", "kind_of_order_is_decided_in_this_method": false}, "notes_on_the_results": {"notes": ["The remaining notes are on the crystal's structure and ground state.", "The magnetic order is undecided, since a rougher run with opposed spins, which are slight within the atomic spheres, ended near or below parallel spins and wasn't followed up."]}, "run_times": {"this_property": ["Our DFT code, r²SCAN single point with Bader charges (11 atoms, 540 k-points, spin-polarised): 31 s on 16 vCPUs (Intel Xeon)."]}}